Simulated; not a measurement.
{"formula": "Be4B", "space_group": "P4/nmm", "property": "Seebeck coefficient against doping and temperature", "of": {"carriers": "electrons"}, "method": {"name": "Boltzmann equation at a constant relaxation time, on r²SCAN's bands with spin–orbit coupling", "program": "The DFT code and BoltzTraP2 26.3.1", "known_error": "In our tests on six undoped semimetals at 300 K, it had the wrong sign in four, and missed the measured coefficients by 9 to 177 μV/K. In later tests with the DFT code on ScAs and WSi₂, whose bands overlap by over 1 eV, it had the right signs, and missed their small coefficients by up to 7 μV/K. Our only test on a doped crystal whose bands overlap by over 0.1 eV in r²SCAN was Cu₃SbSe₄, which is really a semiconductor, and there it missed measured coefficients by up to 340 μV/K."}, "notes": ["Each mass is that of one parabolic band with as many electrons and the same conductivity or Seebeck coefficient. Those are of the electrons alone, and count the undoped crystal's own among them. The Seebeck mass is null where no such band was found.", "The values without an axis are for grains of all orientations side by side.", "While one sign of carrier conducts, the coefficient depends on how the relaxation time changes with energy, and not on its length. The second set of values has scattering in proportion to the density of states, which in doped crystals missed measurements by more, nearly always falling short, and sometimes had the wrong sign. Among undoped semimetals it had the measured sign in CoSi, NbP, NbAs, TaAs and ScAs, but on r²SCAN's bands not in Fe₂VAl.", "Doping only moves the Fermi level in the static crystal's bands, which is crude at 10²¹ per cm³. Phonon drag and polarons are left out, and whether the crystal can be so doped or so heated isn't calculated."], "caution": "Some of these results are doubtful; see the notes after them.", "values": {"seebeck_coefficient_microvolt_per_K": null}, "structure": {"origin_choice": 2, "cell": {"a": 3.349, "c": 6.998}, "sites": [["Be", "2a", 0.75, 0.25, 0], ["Be", "2c", 0.25, 0.25, 0.4809], ["Be", "4f", 0.75, 0.25, 0.3051], ["B", "2c", 0.25, 0.25, 0.1693]], "relaxed_in": "r²SCAN", "starting_structure": "a measured one from the Crystallography Open Database"}, "ground_state": {"method": "r²SCAN", "program": "dft", "energy_above_hull_meV_per_atom": 16, "magnetic_order": "none"}, "notes_on_the_results": {"notes": ["The interpolation misses further points by about 20 meV and puts a band edge 149 meV beyond every calculated level, which is more than our check allows. So the figures are only a guide, and aren't counted as this crystal's values.", "The undoped crystal's own electrons and holes change the coefficient by 10 μV/K or more up to 10²¹ per cm³ at 300 K, up to 10²¹ at 600 K and up to 10²¹ at 900 K, and the second set's often at heavier doping and lower temperature too. Those values, of which some even have their sign reversed, hang on the overlap, and on giving electrons and holes the same relaxation time. r²SCAN can close a real gap.", "The bands have an overlap of 6.27 eV, against an overlap of 6.13 eV without spin–orbit coupling. A narrow gap or an overlap can change much with the method, and these results with it.", "Within 0.3 eV of their bottom, the conduction bands have minima at M (one valley). Valleys with a barrier of under 15 meV between them count as one.", "BoltzTraP2 interpolated the bands from 815 k-points that symmetry leaves distinct, and misses further points in and around the overlap by about 20 meV.", "If the real crystal has a gap, even HSE06 may leave it too narrow or closed, since the structure was relaxed without one, which can move the bonds that set it.", "The undoped values hang on the overlap, and the coefficient above all on the assumption that electrons and holes have the same relaxation time. At 600 and 900 K the two sets disagree even in its sign, so the bands alone don't settle it.", "The highest power factor is sought among the dopings of 10¹⁷ to 10²¹ per cm³ that give the coefficient the carriers' own sign, and leave the Fermi level within 0.5 eV of the overlap. At 600 and 900 K there is no such doping. At 300 K its coefficient is under 100 μV/K in size, so the carriers' own conduction of heat would leave a poor thermoelectric."]}, "run_times": {"this_property": ["r²SCAN+SOC single point with band energies, 4 runs (10 atoms, 648 k-points): from 7 s (bands at 60 k-points) to 9 s (bands at 256 k-points) on 16 vCPUs (AMD EPYC), summing to 34 s.", "BoltzTraP2, band interpolation and Boltzmann transport (10 atoms, 14 bands, 815 irreducible k-points): 47 s on 4 vCPUs (AMD EPYC).", "BoltzTraP2, band interpolation and search for valleys (10 atoms, 14 bands, 815 irreducible k-points): 34 s on 4 vCPUs (AMD EPYC).", "Together these used 14 vCPU-minutes."]}}